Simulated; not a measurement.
{"formula": "PtS6Br2", "space_group": "P-1", "property": "spin–orbit splittings at the band edges", "method": {"name": "r²SCAN with spin–orbit coupling", "program": "dft", "known_error": "In our tests on 11 semiconductors with no atom heavier than tellurium, r²SCAN's split-off energies were typically 5% under the measured ones (in Carrier and Wei, arXiv:cond-mat/0403409), while its gaps are usually too narrow, and its spin splittings have had only one test against measurement (Sakano et al., arXiv:1205.3005)."}, "notes": ["The bands, and so the gap, were made self-consistent with spin–orbit coupling, with no atom moved.", "The crystal has an inversion, which with time reversal keeps every level twofold, so no band's spins are split.", "Coordinates of k are in the reciprocal axes of the conventional cell.", "The remaining notes are on the crystal's structure and ground state.", "In our tests on compounds of Rh, Ir, Pd, Pt or Au with oxygen or a halogen, the gap in r²SCAN+rVV10 was typically 30 to 50% narrower than HSE06's, which may itself be too wide."], "structure": {"cell": {"a": 4.337, "b": 7.234, "c": 7.756, "alpha": 63.79, "beta": 84.78, "gamma": 81.59}, "sites": [["Pt", "1a", 0, 0, 0], ["S", "2i", 0.0544, 0.513, 0.737], ["S", "2i", 0.1418, 0.2343, 0.4912], ["S", "2i", 0.1415, 0.7299, 0.2847], ["Br", "2i", 0.3933, 0.823, 0.858]], "relaxed_in": "r²SCAN+rVV10", "starting_structure": "a calculated one from the Open Quantum Materials Database"}, "values": {"r²SCAN_gap_without_the_coupling_eV": 1.58, "r²SCAN_gap_with_the_coupling_eV": 1.54, "valence_top_at": "zone-boundary point k = (0.5, 0.5, 0.5)", "conduction_bottom_at": "zone-boundary point k = (0.5, 0.5, 0.5)", "valence_spin_splitting_meV": 0, "valence_spin_splitting_coefficient_α_eV_Å": 0, "conduction_spin_splitting_meV": 0, "conduction_spin_splitting_coefficient_α_eV_Å": 0}, "ground_state": {"method": "r²SCAN+rVV10", "program": "dft", "energy_above_hull_meV_per_atom": 51, "magnetic_order": "none"}, "notes_on_the_results": {"notes": ["Without the coupling, neither edge is a threefold level that lies clear of the other bands, so no split-off energy is given."]}, "run_times": {"this_property": ["r²SCAN single point (9 atoms, 48 k-points): 10 s on 4 vCPUs (Intel Xeon).", "r²SCAN single point (9 atoms, 180 k-points): 8 s on 16 vCPUs (Intel Xeon).", "r²SCAN single point with band energies (9 atoms, 48 k-points, bands at 180 k-points): 4 s on 16 vCPUs (AMD EPYC).", "r²SCAN single point with band energies (9 atoms, 48 k-points, bands at 7 k-points): 9 s on 4 vCPUs (Intel Xeon).", "r²SCAN+SOC single point with band energies (9 atoms, 48 k-points, with a search for the band edges over many further k-points): 13 s on 16 vCPUs (Intel Xeon).", "Together these used 7.9 vCPU-minutes."]}}